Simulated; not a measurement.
{"formula": "Na3Li3CoCl8", "space_group": "R-3m", "property": "magnetic ordering temperature, exchange couplings and magnons", "method": {"name": "r²SCAN+U (U = 2.3 eV on Co) fit to collinear orders' energies, with a classical Monte Carlo", "program": "The DFT code and UppASD 6.0.2", "known_error": "On oxides and fluorides with a U it was mostly too low, and came within a quarter of the measured ordering temperature for 7 of 9 in our first test but only 1 of 11 in a second, where it gave 0.1 to 2 times the measured one, and it was far too high for a ferromagnetic iodide."}, "notes": ["These values belong to the calculated collinear order, which may well not be the real one, and another order would have others.", "The couplings are from the energies of collinear orders, with the relaxed crystal held. 6 runs were made, in cells of up to 30 atoms. The k-meshes have 18 to 25 points.", "The model leaves out anisotropy, which can hold a collinear order against a small gain.", "The Curie–Weiss temperature is much rougher than an ordering temperature, and can have the wrong sign where couplings compete.", "A coupling's neighbours are the number of such pairs that an atom of its first site has, on average.", "With the same couplings, quantum spins S would have mean-field and Curie–Weiss temperatures (S + 1)/S times as large as these classical ones.", "With a U the couplings and magnons may still be too strong. Classical spins order too low, which can hide that in the temperature.", "The remaining notes are on the crystal's structure and ground state.", "In our tests on five chlorides and bromides, the gap in r²SCAN with a U was up to 1.5 eV too narrow.", "r²SCAN+U can choose the wrong magnetic order, or give one to a crystal that really has none."], "caution": "Some of these results are doubtful; see the notes after them.", "structure": {"cell": {"a": 7.454, "c": 18.971}, "sites": [["Na", "9d", 0.5, 0, 0.5], ["Li", "9e", 0.5, 0, 0], ["Co", "3a", 0, 0, 0], ["Cl", "6c", 0, 0, 0.2568], ["Cl", "18h", 0.1599, 0.8401, 0.0725]], "relaxed_in": "r²SCAN+U (U = 2.3 eV on Co)", "starting_structure": "a calculated one from the Alexandria database"}, "values": {"neel_temperature_K": null, "mean_field_temperature_K": null, "curie_weiss_temperature_K": -4.8, "model_keeps_the_order": false, "magnon_bandwidth_meV": null, "mean_spins_with_what_they_induce_μB": {"Co": 3.0}, "chief_couplings": [{"pair": "Co–Co", "distance_Å": 7.45, "neighbours": 6, "spins": "67% opposed", "J_meV": -0.14}, {"pair": "Co–Co", "distance_Å": 7.65, "neighbours": 6, "spins": "67% opposed", "J_meV": -0.06}]}, "ground_state": {"method": "r²SCAN+U", "program": "dft", "energy_above_hull_meV_per_atom": 9, "magnetic_order": "antiferromagnetic"}, "notes_on_the_results": {"notes": ["They are fitted to E = −Σ J e·e over pairs of unit vectors, so a positive J favours parallel spins. There are 2 couplings, out to 7.6 Å, which take in those of longer bonds. The fit misses the energies by 0.00 meV per spin, where those energies span 0.83 meV per spin.", "All of one atom's couplings add up to: Co +0.41 meV. In such a sum each counts as positive where it favours this order. In the model, parallel spins lie 0.83 meV per spin above this order, with the structure held.", "Cooled in UppASD, the model ends in a spiral or canted state, 0.02 meV per spin below this order. That gain is 9.1% of the cooled state's energy. In that state the Co–Co pairs at 7.45 Å that are parallel in this order have a mean cosine of −0.81, and the Co–Co pairs at 7.45 Å that are opposed in this order have a mean cosine of −0.30.", "In a classical Monte Carlo (UppASD) the cooled state orders at 0.58 K, against 1.8 K in mean field. Since that state isn't the collinear order that was calculated, neither of its temperatures is given as a value. In one direction the order has next to no stiffness, so the Monte Carlo's figure depends much on the shape of the sample that was simulated, and isn't given as a value.", "The remaining notes are on the crystal's structure and ground state.", "The spins lie 7.5 Å or more apart and hardly couple, so they would be paramagnetic at all but the lowest temperatures."]}, "run_times": {"this_property": ["r²SCAN+U single point, 4 runs (30 atoms, 18 k-points, spin-polarised): 14 to 22 s each on 16 vCPUs (Intel Xeon), summing to 74 s.", "r²SCAN+U single point, 2 runs (30 atoms, 25 k-points, spin-polarised): 31 to 37 s each on 4 vCPUs (Intel Xeon).", "UppASD, classical Heisenberg Monte Carlo temperature scan with the model's ground state (2 spins and 12 couplings per cell, supercells of some thousands of spins): 30 s on 16 vCPUs (AMD EPYC).", "Together these used 32 vCPU-minutes."]}}